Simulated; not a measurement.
{"formula": "NaTl2InCl6", "space_group": "P2_1/c", "property": "orbital make-up of the electronic states", "method": {"name": "r²SCAN+rVV10, with Löwdin's projections of the states", "program": "our DFT code", "known_error": "In our tests on 61 crystals, our DFT code and VASP agreed within 0.05 eV on a centre and 1 point on a share nine times in ten, but another choice of orbitals often changes a share by 10 to 60% of itself, and typically moves a centre by 0.1 eV, or by 0.3 for an early metal's d and 0.7 for a metal's p."}, "notes": ["Our DFT code projects the states on free atoms' orbitals, made orthogonal by Löwdin's method, and our own script averages over energy, so counts and shares are approximate.", "A shell's centre is the mean energy of the middle 80% of its filled states, over all its element's atoms, and its marks are the means around their 10% and 90% points. Its count includes its share of the bonds, so a formally empty shell has one too.", "Energies are from the valence-band top, and states are counted down to −17 eV. A shell may have gaps between its marks, so its centre is a mean and needn't be a level. Weight in a distant band can pull a mark far out, and the centre too.", "The shares of the highest filled and the lowest empty state are means over any states that are degenerate with them. Those within 0.3 eV can differ, since a flatter band nearby can outweigh that state.", "The rest of the states lies in shells that aren't named, such as most elements' outer s, or in no orbital, as between the atoms. Most metals' empty p shells aren't projected on, so their neighbours' counts and shares take in part of that weight.", "These states are calculated without spin–orbit coupling, which would split In 5p and Tl 6p.", "The remaining notes are on the crystal's structure and ground state.", "Without spin–orbit coupling, the gap in r²SCAN+rVV10 of a halide of Tl or Pb is typically about 10% too narrow."], "structure": {"cell": {"a": 7.095, "b": 7.329, "c": 12.453, "beta": 124.29}, "sites": [["Na", "2a", 0, 0, 0], ["Tl", "4e", 0.2335, 0.0609, 0.75], ["In", "2d", 0.5, 0, 0.5], ["Cl", "4e", 0.1743, 0.1908, 0.4651], ["Cl", "4e", 0.2788, 0.7126, 0.4678], ["Cl", "4e", 0.3301, 0.0058, 0.2595]], "relaxed_in": "r²SCAN+rVV10", "starting_structure": "a calculated one from the Open Quantum Materials Database"}, "values": {"filled_shells": {"Tl 6s": {"electrons_per_atom": 2.0, "centre_eV": -2.66, "lower_mark_eV": -4.0, "upper_mark_eV": -0.2}, "Tl 6p": {"electrons_per_atom": 0.7, "centre_eV": null, "lower_mark_eV": null, "upper_mark_eV": -1.2}, "In 5s": {"electrons_per_atom": 0.8, "centre_eV": -6.47, "lower_mark_eV": -14.5, "upper_mark_eV": -4.9}, "In 5p": {"electrons_per_atom": 1.4, "centre_eV": null, "lower_mark_eV": null, "upper_mark_eV": -2.8}, "Cl 3p": {"electrons_per_atom": 5.5, "centre_eV": -1.69, "lower_mark_eV": -3.6, "upper_mark_eV": -0.7}}, "shares_within_0.3_eV_of_the_valence_band_top_percent": {"Cl 3p": 68, "Tl 6s": 31, "the rest": 1}, "shares_within_0.3_eV_of_the_conduction_band_bottom_percent": {"In 5s": 48, "Cl 3p": 28, "Tl 6p": 1, "Tl 6s": 1, "the rest": 21}, "shares_of_the_highest_filled_state_percent": {"Cl 3p": 69, "Tl 6s": 30, "the rest": 1}, "shares_of_the_lowest_empty_state_percent": {"In 5s": 47, "Cl 3p": 26, "Tl 6s": 2, "Tl 6p": 1, "the rest": 25}}, "ground_state": {"method": "r²SCAN+rVV10", "program": "our DFT code", "energy_above_hull_meV_per_atom": 0, "magnetic_order": "none"}, "notes_on_the_results": {"notes": ["Part of Tl 6p lies far down, among the s bands, which pull its lower mark down to −14.3 eV, and can pull its centre too, which comes out at −4.09 eV, so neither is given as a value.", "Part of In 5p lies far down, among the s bands, which pull its lower mark down to −14.1 eV, and can pull its centre too, which comes out at −7.45 eV, so neither is given as a value."]}, "run_times": {"this_property": ["Our DFT code, r²SCAN+rVV10 single point with density of states (20 atoms, 48 k-points, 384-point k-mesh for the density of states): 1.9 min on 16 vCPUs (Intel Xeon)."]}}